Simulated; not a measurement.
{"formula": "TaMnSi", "space_group": "Pnma", "property": "magnetic ground state among collinear orders", "method": {"name": "r²SCAN", "program": "dft", "known_error": "On metals of V to Ni other than oxides and halides in our tests, it told rightly whether a magnet has a net moment or is an antiferromagnet in 82 of 96, made strong magnets' net moments 14% too large on average, and gave moments to 13 of 22 that have no magnetic order. Its competing phases and elements may have used any of our builds. Put on one zero, their energies agreed within 0.13 meV per atom in nine of ten, but about one magnetic run in fifty ended in another state."}, "notes": ["The moments are spins alone, and a site's is that within a sphere whose radius is about 0.4 of its atom's shortest bond.", "The values with spin–orbit coupling rest on a further run, with no atom moved and the spins started along c. All the others leave it out.", "Moments that are too large can reverse the polarisation's sign, as they do in iron.", "In our tests r²SCAN made most magnetic metals' net moments too large, a few by over half. A weak moment can be several times too large, and even a large one may not be real."], "caution": "Some of these results are doubtful; see the notes after them.", "structure": {"cell": {"a": 6.317, "b": 3.531, "c": 7.461}, "sites": [["Ta", "4c", 0.0353, 0.25, 0.1721], ["Mn", "4c", 0.1373, 0.25, 0.5617], ["Si", "4c", 0.264, 0.25, 0.8695]], "relaxed_in": "r²SCAN", "starting_structure": "a calculated one from the Open Quantum Materials Database"}, "values": {"magnetic_order": "ferromagnetic", "kind_of_order_is_decided_in_this_method": true, "net_moment_μB_per_formula_unit": 2.06, "magnetisation_T": 0.58, "site_moments_μB": {"Ta": -0.13, "Mn": 2.24, "Si": -0.05}, "spin_polarisation_at_fermi_level_percent": -31, "with_spin_orbit": {"sizes_of_spin_moments_μB": {"Mn": 2.25}, "net_spin_moment_μB_per_formula_unit": 2.08}, "without_it_on_the_same_k_points": {"sizes_of_spin_moments_μB": {"Mn": 2.25}, "net_spin_moment_μB_per_formula_unit": 2.08}, "list_of_orders": [{"order": "parallel spins", "energy_meV_per_magnetic_atom": 0}, {"order": "spins opposed in none of the Mn–Mn pairs at 2.64 Å and all at 4.23 Å", "energy_meV_per_magnetic_atom": 44}, {"order": "spins opposed in none of the Mn–Mn pairs at 2.64 Å and half at 4.23 Å", "energy_meV_per_magnetic_atom": 59}, {"order": "spins opposed in all of the Mn–Mn pairs at 2.64 Å and all at 4.23 Å", "energy_meV_per_magnetic_atom": 117}]}, "ground_state": {"method": "r²SCAN", "program": "dft", "energy_above_hull_meV_per_atom": 0}, "notes_on_the_results": {"notes": ["By their coarse meshes of k-points, the list's energies can be several meV off.", "The polarisation is averaged over about 0.1 eV, and is negative since it favours the minority spin.", "This is the lowest state found from 19 collinear starts. The list's distances and energies, per Mn, are from rougher runs with fewer k-points, on the structure relaxed from parallel spins. With the two compared states relaxed and with the full k-points, the best other state lies 41 meV per Mn higher. The list leaves out further states, from +146 up."]}}